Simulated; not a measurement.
{"formula": "BaFe2AsN2", "space_group": "P2_1/m", "property": "magnetic ground state among collinear orders", "method": {"name": "r²SCAN", "program": "dft", "known_error": "On metals of V to Ni other than oxides and halides in our tests, it told rightly whether a magnet has a net moment or is an antiferromagnet in 82 of 96, made strong magnets' net moments 14% too large on average, and gave moments to 13 of 22 that have no magnetic order. Its competing phases and elements may have used any of our builds. Put on one zero, their energies agreed within 0.13 meV per atom in nine of ten, but about one magnetic run in fifty ended in another state."}, "notes": ["The moments are spins alone, and a site's is that within a sphere whose radius is about 0.4 of its atom's shortest bond.", "Plain r²SCAN's moments in the antiferromagnetic metals that we tested were about right where the measured ones are large, but 1 to 2 μB too high where those are about 2 μB or less. Plain r²SCAN also gives moments, small or large, to many metals that have no magnetic order."], "caution": "Some of these results are doubtful; see the notes after them.", "structure": {"cell": {"a": 6.422, "b": 4.931, "c": 7.344, "beta": 110.5}, "sites": [["Ba", "2e", 0.1797, 0.25, 0.3493], ["Fe", "4f", 0.3608, 0.5001, 0.8096], ["As", "2e", 0.7016, 0.25, 0.9332], ["N", "2e", 0.1565, 0.25, 0.722], ["N", "2e", 0.6182, 0.25, 0.3533]], "relaxed_in": "r²SCAN", "starting_structure": "a calculated one from the Alexandria database"}, "values": {"magnetic_order": "antiferromagnetic", "kind_of_order_is_decided_in_this_method": true, "net_moment_μB_per_formula_unit": 0.0, "site_moments_μB": {"Fe": [1.8, -1.8]}, "list_of_orders": [{"order": "the ground state's order (spins opposed in all of the Fe–Fe pairs at 2.47 Å, all at 2.74 Å, none at 5.23 Å and none at 5.44 Å)", "energy_meV_per_magnetic_atom": -140}, {"order": "spins opposed in all of the Fe–Fe pairs at 2.47 Å, all at 2.74 Å, all at 5.23 Å and none at 5.44 Å", "energy_meV_per_magnetic_atom": -135}, {"order": "spins opposed in all of the Fe–Fe pairs at 2.47 Å, all at 2.74 Å, none at 5.23 Å and all at 5.44 Å", "energy_meV_per_magnetic_atom": -134}, {"order": "spins opposed in all of the Fe–Fe pairs at 2.47 Å, all at 2.74 Å, all at 5.23 Å and all at 5.44 Å", "energy_meV_per_magnetic_atom": -131}, {"order": "no moments", "energy_meV_per_magnetic_atom": 0}]}, "ground_state": {"method": "r²SCAN", "program": "dft", "energy_above_hull_meV_per_atom": 72}, "notes_on_the_results": {"notes": ["By their coarse meshes of k-points, the list's energies can be several meV off.", "In a separate calculation of its elastic constants at 0 K, a strain lowered the structure's energy, so it came out mechanically unstable. These values are for it undistorted.", "Spins are opposed in all of the Fe–Fe pairs at 2.47 Å and in all at 2.74 Å.", "This is the lowest state found from 35 collinear starts. The list's distances and energies, per Fe, are from rougher runs with fewer k-points, on one structure close to the final one. With the two compared states relaxed and with the full k-points, this state lies 70 meV per Fe below the state without moments. The list leaves out further states, from −92 up.", "Without a U, r²SCAN may turn an insulating nitride with moments into a metal: in our tests HSE06 opened a gap of over 0.3 eV in 12 of 40 such metals."]}}